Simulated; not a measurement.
{"film": "RuAl", "face": "RuAl(110)", "precursor": "RuH2(PF3)4", "co_reactants": ["AlCl3", "H2"], "about": "A calculated cycle of thermal atomic layer deposition (ALD), in growth on one face of the film itself, so it says nothing of nucleation on another material. Its values are calculated, and use a measurement only where they say so. The precursor and the process may never have been tried, and volatility wasn't calculated. * marks an adsorbed species, (g) a gas and (s) a solid. Formulas show which atoms are joined, and no multiple bonds.", "caveat": "In rev-vdW-DF2's tests of this slab with Cl, CO and an adatom, a finer k-mesh than the energies' moved an energy of adsorption by up to 0.007 eV (0.4%), a wider cell (where the site was the same) by 0.01 eV (0.6%), and more held layers by 0.05 eV (2.7%), where the percentages are of those energies' mean size. The clean slab has no moment in rev-vdW-DF2, but r²SCAN+rVV10 has a magnetic state that is 1 meV an atom lower, which isn't used.", "series": ["Thermal ALD on RuAl(110) with AlCl3 and then H2, in which the metal's precursor changes", "Thermal ALD on RuAl(110) from RuH2(PF3)4, in which the co-reactant changes", "Thermal ALD from RuH2(PF3)4 and AlCl3 and then H2, in which the film or its face changes"], "conditions": "RuH2(PF3)4 at 10 Pa for 2 s, then AlCl3 at 100 Pa for 10 s, then H2 at 100 Pa for 10 s, each followed by 5 s in vacuum. Single AlCl3 units are in equilibrium with larger molecules, which are taken to land as such units with no barrier.", "method": {"slab": "The slab was cut from the crystal at rev-vdW-DF2's lattice (a = 2.993 Å), and is 6.3 Å thick, with its lowest 50% of atoms held and Al and Ru outermost. In rev-vdW-DF2 its surface energy is 42% above that of the lowest face that was tried, (100), at chemical potentials midway between those of the film's equilibria with its two neighbouring solids.", "dft": "Plane-wave PAW DFT in our DFT code. Each adsorbed fragment and each step was calculated alone on a slab about 11 to 14 Å wide. Learned potentials proposed poses and paths, and rev-vdW-DF2 gave the structures and the adsorbates' harmonic vibrations. r²SCAN+rVV10, optB88-vdW and RPBE are single points on those. optB88-vdW is close kin to rev-vdW-DF2, so their agreement shows little. RPBE has no dispersion, and can leave a molecule unbound on those structures, which acts as a false barrier to its landing, so its kinetics means little for bulky precursors. r²SCAN+rVV10 would make this slab a magnet, so for states with a moment it ran without spin, and rev-vdW-DF2's change with spin was added. ", "network": "The steps were listed by rule: the loss of each ligand, the scissions of small fragments, chosen transfers of H and of ligands, and the ways to volatile products. A step outside that list may be faster. A metal complex or silane that any of our cycles doses is taken only in the pose in which it lands, even where a step makes it on the face. Some have a form that is lower by 0.2 to about 2 eV, so such a step can be far too slow. The co-reactant by itself runs on all this cycle's steps, which depend on the precursor's ligands, so its own deposit, and whether growth counts as self-limited, can differ greatly between cycles on one face.", "rates": "Harmonic transition-state theory, on the adsorbates' own modes less a saddle's lowest, with those under 50 cm⁻¹ raised to that, and ideal gases with their full entropy. There's no tunnelling, and equivalent paths count once. Diffusion and a molecule's landing in its adsorbed state are assumed to have no barrier. An atom joins or leaves a solid, with no barrier, as a bare adatom. On a flat face a lone one usually lies well above the solid, so the last ligand may leave more easily at a real step or island. A metal atom can also do so with one of the face's O, as at a kink, and in a further run with one halogen. Either can give etching, which may or may not be real. Where DFT's layers of a compound film's own elements, or of Al or Zn, gather into islands, atoms also pass straight between those and the solids, which can speed etching as well as growth, though a step's values are a lone adatom's. Other atoms first have to leave theirs.", "simulation": "Our own mean-field rate equations, with 15 sites a nm² and nothing fitted to measurements, ran from the clean face for up to 100 cycles. Residues can go on building up for thousands, so even a growth that isn't marked as still changing may later fall, or stop. By-products never return, one with a metal, Si or B but no C or H leaves no faster than its vapour pressure in that functional allows (where it isn't also a reactant, and the calculated solids and 100 Pa of O2 can make it up; RPBE's is often many powers of ten above the others', and can give false etching), and the face keeps its structure. In a cycle, residues stay on top and block the face, and a solid that their chemical potentials favour is only noted. The precursor was also run by itself, on the steps that all its cycles on this face share, and once more with its metal's carbides, nitrides, oxides and phosphides free to grow and one atomic layer of the film within reach. Any carbon of its own can also become graphite, with no barrier, in a third such run, and in no other. In those three its own O, and its N except on a nitride, are crowded as its other fragments are. No other solid has a surface of its own, so the model can miss the growth of an oxide that ends a real window. The cycles ended sooner only where they repeated exactly, or were very slow to integrate. Any others are marked as still changing if their deposit varied by over 5% plus 0.005 atoms a nm² in the last 30, unless they swing. A swing's mean can depend on the time steps. The metal and each calculated compound of the film's two elements can grow, with no barrier to nucleation or to mixing, though a bare metal atom reaches a compound only through its pure solid, and one atomic layer of the earlier film can react in each cycle, or in the whole of a reactant's run by itself. Many windows rest on that depth. Bare foreign adatoms that are under 1e-20 a site name no solid, unless the face also holds islands of them, or bare carbon chains. A gas whose solids weren't calculated is assumed to have another halide's vapour pressure: RuCl3 takes RuI3's. In rev-vdW-DF2 at 300 °C, 37 pairs of one metal's like chlorides, bromides and iodides, of which at least one was under 100 Pa, differed by a mean 0.8 powers of ten (6% of the free energy of vaporisation), and Mo's and Rh's fluorides by up to 4.", "crowding": "A fragment's binding weakens as in DFT's layers of it, or of one with the same two or more atoms other than H, and steeply beyond the densest, which a small cell can make too sharp for a large ligand. Any other, and NH3, is raised by the layer's spreading pressure times its van der Waals footprint, and if it's volatile by at most its binding. Any attraction in DFT's layers is left out, unless single atoms gather into islands. A gas with a calculated vapour pressure counts as volatile above 1e-4 Pa, a sharp switch that can itself start or stop the growth. Only this cycle's own layers lend their curves, so another cycle on this face may crowd the same fragment differently. A molecule that may lie on top of the layer takes almost no room, so one that evaporates slowly can pile up past a layer. A metal complex's saddle is raised as its reactants are, and any other by the mean of its two sides. There are no hydrogen bonds between unlike species, so NH3 and H2O are hindered too much. In 5678 of our rev-vdW-DF2 calculations of a fragment or a saddle in a layer of another, made after this rule was chosen, the mean rise was 0.52 eV, and 0.80 eV by this rule, whose mean error was 0.50 eV (77% of the rises' mean size). 40% of those layers were of O, CO, Cl or F, and 75% on pure metals. A full layer can jam, since a step's products need their whole size in it, which can give a false lack of growth. Growth can be very sensitive to those sizes: making one residue 7% smaller cut one cycle's a hundredfold, and giving fragments that differ only in H their own sizes, in place of one, moved some onsets by over 200 K, in several functionals alike. The model also assumes that H crowds only H, that bare metal atoms crowd only each other, that a co-reactant's own O, N, halogen, Si, B, Al or Zn species crowd only each other (but for O beside a halide or oxide precursor), and that all the rest crowd each other. In DFT's layers those groups do crowd each other. The assumption stands in for a real layer's defects and for reactions on top of it, so the groups' amounts can add up to more than a real face holds. One further run has a single group."}, "checks_against_measurements": ["This model missed our pass mark against published processes (70% of each outcome right, and temperatures within 50 K, better than guessing their median and 75% in order). So did an earlier version, whose cases guided its changes. It ran at its own doses, on flat faces, and is fitted to no case, but wasn't built blind to any. Growth counted, self-limited or not, at any temperature that the paper tried, unless one foreign solid stayed favoured. The figures are rev-vdW-DF2's. Its new cases are too few for a pass. Of 6 processes that grew the metal, it grew it in 3, but all of those are just old cases with one more dose. In 6 that grew an oxide or a nitride, it grew no metal, but nothing else either. For 7 precursors, its temperatures of decomposition were a mean 219 K from the published ones (42% of the absolute temperature; +162 K with its sign), or 120 K (23%; +40 K) if their carbon can become graphite, against 85 K for guessing their median. Many of the published ones are only upper bounds, and one is disputed. On the old cases, which are no test of the changes, it grew the metal in 19 of the 24 that did (RPBE in 4, and rev-vdW-DF2 in 2 if every adsorbate crowds every other), and wrongly in 3 of the 11 that didn't. It was off by 78 K (16%; +58 K) in 18 lowest reported temperatures of growth, against 47 K for guessing, and by 267 K (50%; +255 K) in 8 of decomposition, or 126 K (24%; +37 K) with graphite, against 86 K. Temperatures outside 50 to 650 °C count as those ends, and without graphite 9 of the 15 precursors didn't decompose below 650 °C. Most of the processes that grew the metal burn the ligands of Ru, Rh or Ir, and none confirms the model's growth from a chloride, or of a silicide or an aluminide.", "The model also missed our pass mark on published processes for Co, Cu, Ni, Pt, W and four nitrides, with no silicide or aluminide among them. They were listed beforehand, but the model was then changed after runs on closely related cycles, and a few weren't calculated. In rev-vdW-DF2 it grew the metal in 13 of 15 that did (7 if every adsorbate crowds every other, and 4 in RPBE), though two of those were only a Cu precursor's own decomposition. The count stayed at 13 until more of nitrogen's steps were added, which made it 14, but that came after these results had been seen, so the gain is no test. It grew the metal in just 2 of 12 more that had been set aside as poorer tests. It grew a conducting nitride in 2 of 10 that did, and only from 450 °C. Of 28 that gave an oxide, another nitride or nothing, it wrongly grew the conductor in 11 (4 with that crowding), and nothing in 14. With O₂ or O₃ as the only co-reactant, all 12 processes of Co, Cu, Ni and W really gave oxides, but it gave the metal in 7. It was off by a mean 122 K (23% of the absolute temperature; +89 K with its sign) in 11 lowest reported temperatures of growth, most of all on the nitrides, against 79 K for guessing their median. In 11 temperatures of decomposition, many only bounds and none on Cu or Ni, it was off by 264 K (51%; +264 K), or 135 K (26%; +84 K) with graphite, against 66 K. Those figures count as 650 °C the 2 that didn't grow below that, and the 7 that didn't decompose (1 with graphite).", "Against the tabulated enthalpies of 26 whole reactions of 12 precursors (halides, carbonyls and RuO₄), for each molecule of precursor, the mean absolute error was 1.57 eV (47% of the mean size) in rev-vdW-DF2, 1.59 (47%) in r²SCAN+rVV10, 1.94 (57%) in optB88-vdW and 1.76 (52%) in RPBE. Every one was too far uphill in every method, so the methods' spread doesn't show this error. VASP repeated three of them in all but RPBE, and was a further 0.05 to 0.36 eV uphill (2% to 13% of the error). In rev-vdW-DF2, 93 differences between them of over 0.3 eV (5.1 on average) were 15% off, and 95% had the right sign. So rev-vdW-DF2 missed our pass mark (0.5 eV and 15%). For 3 that burn two precursors' ligands, the mean absolute error was 5.53 eV (8.9% of the mean size) in rev-vdW-DF2, 4.46 (7.1%) in r²SCAN+rVV10, 5.67 (9.1%) in optB88-vdW and 4.88 (7.8%) in RPBE. So rev-vdW-DF2 missed our pass mark (the same).", "Against 15 barriers of small molecules on Ru, Rh, Ir and NiAl, derived from measurements (three are those of functionals that match molecular beams, one of them RPBE), the mean absolute error was 0.41 eV (46% of the mean size) in rev-vdW-DF2, 0.50 (55%) in r²SCAN+rVV10, 0.35 (39%) in optB88-vdW and 0.16 (18%) in RPBE. On average rev-vdW-DF2 put the 7 from the gas 0.56 eV (77%) too low, the 5 splittings on the surface 0.29 eV (31%) too low and the 3 recombinations 0.28 eV (22%) too high. In rev-vdW-DF2, 29 differences between them of over 0.2 eV (0.87 on average) were 58% off, and 86% had the right sign. So rev-vdW-DF2 missed our pass mark (0.2 eV and 25%, with differences under 50% off and 85% right in sign). RPBE met it. Trends between faces are barely tested. No measured case had a halogen, a precursor or a large ligand, or was on Mo or a silicide.", "Against 9 binding energies of H, O and small molecules on Ru, Rh and Ir, derived from measurements, the mean absolute error was 0.33 eV (29% of the mean size) in rev-vdW-DF2, 0.49 (43%) in r²SCAN+rVV10, 0.33 (29%) in optB88-vdW and 0.29 (25%) in RPBE. In rev-vdW-DF2, all of them were too strong. RPBE's error is mostly that of NH₃ and two alkanes, which it binds too weakly or not at all. In rev-vdW-DF2, 7 differences between them of over 0.2 eV (0.61 on average) were 25% off, and 100% had the right sign. So rev-vdW-DF2 missed our pass mark (0.2 eV and 25%, with differences under 50% off and 85% right in sign). Trends between faces are barely tested. No measured case had a halogen, a precursor or a large ligand, or was on Mo or a compound."], "this_network": {"fragments": 52, "steps": {"with a saddle": 60, "with no saddle on their lowest proposed path": 1, "with an estimated top": 4, "dropped, since a fragment of theirs falls apart by itself": 2, "left out for want of a value": 1}, "layers": 9, "left_out": ["RuH2(PF3)4* + H* → RuH(PF3)4* + H2*"]}, "how_steps_are_given": "Each functional's list is the reaction energy and the barrier (electronic, in eV), and log10 of the rate constant per second at 200, 300 and 400 °C. All are for the bare face, and count from reactants that lie apart, so crowding changes them. A rate is the constant times each reactant's coverage, and a landing's is for one site at its dose's pressure. The bonds and the prefactor are rev-vdW-DF2's, and the prefactor goes with the electronic barrier at 300 °C. The lists of fastest steps rank only scissions, chosen transfers and desorption, and not additions or most other reverse steps, which may be faster.", "cycle": {"simulation": "rev-vdW-DF2's at 400 °C", "outcome": "no growth of RuAl, with solid RuP favoured; the precursor by itself deposits more if its residues can form Ru2P", "route": "A closed route for one unit of film, which doesn't run at any useful rate. It's pieced together from the commonest steps in any of that simulation's cycles, with a preference for taking up a co-reactant and for ordinary by-products.", "net": {"reaction": "RuH2(PF3)4(g) + 1/2 [AlCl3]2(g) + 1/2 H2(g) → RuAl(s) + 4 PF3(g) + 3 HCl(g)", "electronic energy, and free energy at 200, 300 and 400 °C with each gas at 1 bar, in eV": {"rev-vdW-DF2": [4.5, 0.59, -0.16, -0.9], "r²SCAN+rVV10": [5.63, 1.72, 0.97, 0.23], "optB88-vdW": [4.74, 0.82, 0.07, -0.67], "RPBE": [3.75, -0.17, -0.92, -1.66]}, "agreement": "The functionals disagree on the sign at 300 °C, where they differ by up to 1.89 eV, or 357% of its mean size.", "by_other_methods": {"about": "Enthalpy at 298 K, partly from measurement. The gases and the solid's free atoms are in each method, in Gaussians, with rev-vdW-DF2's vibrations. The atoms condense by their elements' measured enthalpies of sublimation (CRC Handbook, 2000), and a compound forms from its elements in rev-vdW-DF2. It has no spin–orbit coupling, whose lowering of a heavy atom would put deposition further downhill. No rate or simulation uses it. Against the tabulated enthalpies of 12 reductions of gaseous halides and oxides by H₂, the mean absolute error was 0.46 eV (20% of the mean size) in ωB97M-V, 0.55 (23%) in ωB97M(2) and 0.35 (15%) in CCSD(T). So ωB97M-V missed our pass mark (0.5 eV and 15%). On the 26 reactions by which the slabs' methods were checked, the mean absolute error was 0.72 eV (21% of the mean size) in ωB97M-V, 0.85 (25%) in ωB97M(2) and 0.32 (9.4%) in CCSD(T). On the 3 that burn ligands, the mean absolute error was 1.68 eV (2.7% of the mean size) in ωB97M-V, 1.68 (2.7%) in ωB97M(2) and 0.32 (2.1%) in CCSD(T) (on the 1 that gave a value). No scored case had Rh or Ir.", "enthalpy_at_25_°C_eV": {"CCSD(T)": 4.84, "ωB97M-V": 4.48, "ωB97M(2)": 5.09}}}, "doses": [{"dose": "RuH2(PF3)4", "sum": "RuH2(PF3)4(g) + Al* → RuAl(s) + 4 PF3(g) + H2(g)", "steps": [{"step": "RuH2(PF3)4(g) → RuH2(PF3)4*", "rev-vdW-DF2": [-1.18, 0.0, 3.6, 3.5, 3.5], "r²SCAN+rVV10": [-1.47, 0.0, 3.6, 3.5, 3.5], "optB88-vdW": [-1.32, 0.0, 3.6, 3.5, 3.5], "RPBE": [0.35, 0.35, -5.4, -4.7, -4.2]}, {"step": "RuH2(PF3)4* → RuH(PF3)4* + H*", "note": "In DFT further bonds parted beyond its top.", "rev-vdW-DF2": [-2.06, 0.0, 13.0, 13.1, 13.1], "r²SCAN+rVV10": [-2.56, 0.0, 13.0, 13.1, 13.1], "optB88-vdW": [-1.88, 0.0, 12.9, 12.9, 12.9], "RPBE": [-1.22, 0.15, 11.2, 11.5, 11.7], "bonds_at_the_saddle": "Ru–H 1.89 Å", "log10_prefactor": 13.1}, {"step": "RuH(PF3)4* → Ru(PF3)4* + H*", "rev-vdW-DF2": [-0.45, 0.23, 10.6, 11.0, 11.3], "r²SCAN+rVV10": [-0.46, 0.24, 10.5, 10.9, 11.3], "optB88-vdW": [-0.43, 0.22, 10.6, 11.0, 11.3], "RPBE": [-0.47, 0.23, 10.5, 11.0, 11.3], "bonds_at_the_saddle": "Ru–H 2.43 Å", "log10_prefactor": 13.0}, {"step": "Ru(PF3)4* → Ru(PF3)3* + PF3*", "rev-vdW-DF2": [-0.76, 0.46, 8.0, 8.9, 9.5], "r²SCAN+rVV10": [-0.7, 0.55, 7.0, 8.1, 8.8], "optB88-vdW": [-0.78, 0.42, 8.4, 9.2, 9.7], "RPBE": [-1.2, 0.32, 9.4, 10.0, 10.5], "bonds_at_the_saddle": "Ru–P 2.91 Å", "log10_prefactor": 12.9}, {"step": "Ru(PF3)3* → Ru(PF3)2* + PF3*", "rev-vdW-DF2": [-0.62, 0.17, 11.0, 11.3, 11.6], "r²SCAN+rVV10": [-0.62, 0.26, 10.1, 10.6, 10.9], "optB88-vdW": [-0.58, 0.14, 11.3, 11.6, 11.8], "RPBE": [-0.74, 0.06, 12.2, 12.3, 12.4], "bonds_at_the_saddle": "Ru–P 3.66 Å", "log10_prefactor": 12.8}, {"step": "Ru(PF3)2* → Ru(PF3)* + PF3*", "rev-vdW-DF2": [-0.19, 0.44, 7.7, 8.5, 9.1], "r²SCAN+rVV10": [-0.05, 0.48, 7.3, 8.2, 8.8], "optB88-vdW": [-0.18, 0.42, 7.9, 8.7, 9.2], "RPBE": [-0.23, 0.41, 8.0, 8.7, 9.3], "bonds_at_the_saddle": "Ru–P 2.98 Å", "log10_prefactor": 12.4}, {"step": "Ru(PF3)* → Ru* + PF3*", "rev-vdW-DF2": [-0.58, 9.1, 9.6, 10.0], "r²SCAN+rVV10": [-0.65, 0.16, 10.5, 10.8, 11.0], "optB88-vdW": [-0.55, 9.1, 9.6, 10.0], "RPBE": [-0.46, 0.35, 8.5, 9.1, 9.6], "bonds_at_the_saddle": "Ru–P 3.11 Å", "log10_prefactor": 12.2}, {"step": "PF3* → PF3(g)", "times": "4", "rev-vdW-DF2": [2.05, 2.05, -4.4, -0.8, 1.7], "r²SCAN+rVV10": [2.42, 2.42, -8.3, -4.0, -1.0], "optB88-vdW": [2.02, 2.02, -4.1, -0.5, 1.9], "RPBE": [1.5, 1.5, 1.5, 4.1, 5.8], "log10_prefactor": 17.3}, {"step": "2 H* → H2*", "rev-vdW-DF2": [0.52, 0.54, 7.8, 8.9, 9.7], "r²SCAN+rVV10": [0.66, 0.67, 6.3, 7.7, 8.7], "optB88-vdW": [0.5, 0.53, 8.0, 9.1, 9.9], "RPBE": [0.49, 0.51, 8.1, 9.2, 10.0], "bonds_at_the_saddle": "H–H 1.18 Å", "log10_prefactor": 13.7}, {"step": "H2* → H2(g)", "rev-vdW-DF2": [0.78, 0.78, 6.4, 7.8, 8.7], "r²SCAN+rVV10": [0.94, 0.94, 4.7, 6.4, 7.5], "optB88-vdW": [0.69, 0.69, 7.4, 8.6, 9.4], "RPBE": [0.56, 0.56, 8.7, 9.7, 10.4], "log10_prefactor": 14.7}, {"step": "Ru* → Ru(s)", "reaction_energy_eV": {"rev-vdW-DF2": -1.53, "r²SCAN+rVV10": -1.58, "optB88-vdW": -1.46, "RPBE": -1.42}}, {"step": "Ru(s) + Al* → RuAl(s)", "reaction_energy_eV": {"rev-vdW-DF2": -0.38, "r²SCAN+rVV10": -0.54, "optB88-vdW": -0.37, "RPBE": -0.63}}]}, {"dose": "AlCl3", "sum": "1/2 [AlCl3]2(g) → AlCl* + 2 Cl*", "steps": [{"step": "[AlCl3]2(g) → 2 AlCl3*", "times": "1/2", "rev-vdW-DF2": [-3.33, 0.0, 4.6, 3.9, 2.5], "r²SCAN+rVV10": [-3.77, 0.0, 4.7, 4.5, 3.7], "optB88-vdW": [-3.26, 0.0, 4.7, 4.1, 2.8], "RPBE": [-1.52, 0.0, 2.6, 1.1, 0.0]}, {"step": "AlCl3* → AlCl2* + Cl*, with no saddle by assumption", "note": "Many starts of AlCl3* fell apart as they relaxed on the learned potential PET-MAD, so the simulation lets it split and rejoin with no saddle, beside any path that has one. DFT didn't test that.", "reaction_energy_eV": {"rev-vdW-DF2": 0.0, "r²SCAN+rVV10": 0.04, "optB88-vdW": 0.06, "RPBE": 0.02}}, {"step": "AlCl2* → AlCl* + Cl*", "rev-vdW-DF2": [-0.18, 0.11, 11.2, 11.4, 11.6], "r²SCAN+rVV10": [-0.18, 0.12, 11.1, 11.3, 11.5], "optB88-vdW": [-0.12, 0.14, 11.0, 11.2, 11.4], "RPBE": [-0.07, 0.17, 10.6, 10.9, 11.1], "bonds_at_the_saddle": "Al–Cl 2.61 Å", "log10_prefactor": 12.4}]}, {"dose": "H2", "sum": "AlCl* + 3/2 H2(g) + 2 Cl* → Al* + 3 HCl(g)", "steps": [{"step": "H2(g) → H2*", "times": "3/2", "rev-vdW-DF2": [-0.78, 0.0, 5.8, 5.7, 5.7], "r²SCAN+rVV10": [-0.94, 0.0, 5.8, 5.7, 5.7], "optB88-vdW": [-0.69, 0.0, 5.8, 5.7, 5.7], "RPBE": [-0.56, 0.0, 5.8, 5.7, 5.7]}, {"step": "AlCl* → Al* + Cl*", "rev-vdW-DF2": [0.32, 0.64, 5.6, 6.8, 7.6], "r²SCAN+rVV10": [0.36, 0.77, 4.3, 5.7, 6.7], "optB88-vdW": [0.38, 0.66, 5.5, 6.7, 7.5], "RPBE": [0.73, 0.93, 2.5, 4.2, 5.5], "bonds_at_the_saddle": "Al–Cl 2.44 Å", "log10_prefactor": 12.5}, {"step": "H2* → 2 H*", "times": "3/2", "rev-vdW-DF2": [-0.52, 0.02, 13.0, 13.1, 13.1], "r²SCAN+rVV10": [-0.66, 0.01, 13.0, 13.1, 13.1], "optB88-vdW": [-0.5, 0.03, 13.0, 13.1, 13.1], "RPBE": [-0.49, 0.02, 13.0, 13.1, 13.1], "bonds_at_the_saddle": "H–H 1.18 Å", "log10_prefactor": 13.2}, {"step": "Cl* + H* → HCl*", "times": "3", "rev-vdW-DF2": [1.66, 1.68, -3.8, -0.6, 1.6], "r²SCAN+rVV10": [1.85, 1.87, -5.9, -2.4, 0.1], "optB88-vdW": [1.62, 1.63, -3.4, -0.2, 2.0], "RPBE": [1.47, 1.49, -1.8, 1.0, 3.0], "bonds_at_the_saddle": "Cl–H 1.32 Å", "log10_prefactor": 14.1}, {"step": "HCl* → HCl(g)", "times": "3", "rev-vdW-DF2": [0.41, 0.41, 10.4, 11.0, 11.4], "r²SCAN+rVV10": [0.5, 0.5, 9.5, 10.2, 10.8], "optB88-vdW": [0.42, 0.42, 10.4, 11.0, 11.4], "RPBE": [-0.01, 0.0, 13.0, 13.1, 13.1], "log10_prefactor": 14.6}]}]}, "competing_reactions": {"fastest_steps_of_each_reactant_and_ligand": {"RuH2(PF3)4*": [{"step": "RuH2(PF3)4* → RuH(PF3)4* + H*", "values": "as above"}, {"step": "RuH2(PF3)4* → RuH2(PF3)3* + PF3*", "note": "Its top isn't a converged saddle, but is held where a learned potential's was.", "rev-vdW-DF2": [-2.78, 9.4, 10.0, 10.3], "r²SCAN+rVV10": [-3.04, 0.28, 9.5, 10.0, 10.4], "optB88-vdW": [-2.63, 0.31, 9.2, 9.8, 10.2], "RPBE": [-2.5, 0.53, 6.8, 7.8, 8.5], "log10_prefactor": 12.5}, {"step": "RuH2(PF3)4* → RuH2(PF3)4(g)", "rev-vdW-DF2": [1.18, 1.18, 5.7, 7.9, 9.4], "r²SCAN+rVV10": [1.47, 1.47, 2.7, 5.4, 7.2], "optB88-vdW": [1.32, 1.32, 4.3, 6.7, 8.3], "RPBE": [-0.35, 0.0, 13.0, 13.1, 13.1], "log10_prefactor": 18.3}], "AlCl3*": [{"step": "AlCl3* → AlCl2* + Cl*, with no saddle by assumption", "values": "as above"}, {"step": "AlCl3* → AlCl2* + Cl*", "rev-vdW-DF2": [0.0, 0.11, 11.6, 11.8, 11.9], "r²SCAN+rVV10": [0.04, 0.11, 11.6, 11.8, 12.0], "optB88-vdW": [0.06, 0.12, 11.4, 11.7, 11.8], "RPBE": [0.02, 0.17, 10.9, 11.2, 11.5], "bonds_at_the_saddle": "Al–Cl 2.43 Å", "log10_prefactor": 12.8}, {"step": "AlCl3* → AlCl3(g)", "rev-vdW-DF2": [2.3, 2.3, -7.3, -3.2, -0.4], "r²SCAN+rVV10": [2.6, 2.6, -10.5, -5.9, -2.7], "optB88-vdW": [2.28, 2.28, -7.1, -3.1, -0.3], "RPBE": [1.22, 1.22, 4.2, 6.3, 7.7], "log10_prefactor": 17.0}], "H2*": [{"step": "H2* → 2 H*", "values": "as above"}, {"step": "H2* → H2(g)", "values": "as above"}], "PF3*": [{"step": "PF3* → PF2* + F*", "rev-vdW-DF2": [-0.51, 0.63, 6.7, 7.8, 8.6], "r²SCAN+rVV10": [-0.46, 0.7, 5.9, 7.2, 8.1], "optB88-vdW": [-0.5, 0.59, 7.1, 8.2, 8.9], "RPBE": [-0.27, 0.76, 5.2, 6.6, 7.6], "bonds_at_the_saddle": "P–F 2.36 Å", "log10_prefactor": 13.3}, {"step": "PF3* → PF3(g)", "values": "as above"}]}, "the_precursor_alone": {"about": "One dose and purge of the precursor on the clean face at 400 °C, in rev-vdW-DF2's simulation.", "gases_given_off_less_taken_up_per_nm2": {"RuH2(PF3)4(g)": -1.5, "H2(g)": 1.5, "PF3(g)": 1.4, "AlF3(g)": 0.56, "AlF(g)": 0.5}, "left_on_each_nm2": {"P*": 4.4, "AlF*": 3.4, "AlF3*": 1.6, "AlF2*": 1.4}, "one_of_its_routes": "RuH2(PF3)4(g) → Ru(s) + 4 PF3(g) + H2(g)", "steps": [{"step": "RuH2(PF3)4(g) → RuH2(PF3)4*", "values": "as above"}, {"step": "RuH2(PF3)4* → RuH(PF3)4* + H*", "values": "as above"}, {"step": "RuH(PF3)4* → Ru(PF3)4* + H*", "values": "as above"}, {"step": "Ru(PF3)4* → Ru(PF3)3* + PF3*", "values": "as above"}, {"step": "Ru(PF3)3* → Ru(PF3)2* + PF3*", "values": "as above"}, {"step": "Ru(PF3)2* → Ru(PF3)* + PF3*", "values": "as above"}, {"step": "Ru(PF3)* → Ru* + PF3*", "values": "as above"}, {"step": "PF3* → PF3(g)", "times": "4", "values": "as above"}, {"step": "2 H* → H2*, with no saddle by assumption", "note": "Many starts of H2* fell apart as they relaxed on the learned potential PET-MAD, so the simulation lets it split and rejoin with no saddle, beside any path that has one. DFT didn't test that.", "reaction_energy_eV": {"rev-vdW-DF2": 0.52, "r²SCAN+rVV10": 0.66, "optB88-vdW": 0.5, "RPBE": 0.49}}, {"step": "H2* → H2(g)", "values": "as above"}, {"step": "Ru* → Ru(s)", "values": "as above"}]}, "by_thermodynamics": {"about": "Each reactant's most favourable overall reaction by itself or with the film, whatever its rate, among the calculated solids and this network's gases, by rev-vdW-DF2's free energy at 300 °C.", "RuH2(PF3)4": {"reaction": "4 RuAl(s) + RuH2(PF3)4(g) → 4 AlF3(s) + Ru2P(s) + 3 RuP(s) + H2(g)", "electronic energy, and free energy at 200, 300 and 400 °C with each gas at 1 bar, in eV": {"rev-vdW-DF2": [-18.77, -17.83, -17.64, -17.43], "r²SCAN+rVV10": [-20.15, -19.21, -19.02, -18.82], "optB88-vdW": [-19.85, -18.91, -18.72, -18.51], "RPBE": [-14.56, -13.62, -13.42, -13.22]}, "agreement": "The functionals agree on the sign at 300 °C, where they differ by up to 5.60 eV, or 33% of its mean size."}, "AlCl3": {"reaction": "AlCl3(g) → 1/2 [AlCl3]2(g)", "electronic energy, and free energy at 200, 300 and 400 °C with each gas at 1 bar, in eV": {"rev-vdW-DF2": [-0.63, -0.22, -0.14, -0.06], "r²SCAN+rVV10": [-0.72, -0.3, -0.23, -0.15], "optB88-vdW": [-0.65, -0.24, -0.16, -0.08], "RPBE": [-0.46, -0.05, 0.03, 0.11]}, "agreement": "The functionals disagree on the sign at 300 °C, where they differ by up to 0.26 eV, or 186% of its mean size."}, "H2": "none"}, "decomposition_in_the_gas": {"method": "Single points in Gaussian bases in our DFT code, on PBE0-D3(BJ) structures, for the single steps that a search with the learned potential OrbMol-v2 found likeliest. Saddles have transition-state theory's rates, and bonds that break without one a ceiling, from rejoining at every collision. The rates are for 10 Pa of the vapour in 100 Pa of N2, and are forward ones alone, so less is lost where the products rejoin. Surfaces, chains and routes of several steps aren't counted, and can be far faster. Against 5 measured rates of silanes' and aluminium alkyls' eliminations at high pressure, the rates were off by a mean factor of 18.1 in ωB97M-V, 19.8 in PBE0-D3(BJ) and 86.0 in r²SCAN-D4. As free-energy barriers, in ωB97M-V, 8 differences between them of over 0.2 eV (0.68 on average) were 29% off, and 100% had the right sign. So ωB97M-V missed our pass mark (tenfold, with differences under 50% off and 85% right in sign). No transition metal's rate was checked, nor the slowing at low pressure. These rates aren't in the simulation.", "RuH2(PF3)4": {"fastest_at_400_°C": "RuH2(PF3)4 → RuH2(PF3)3 + PF3", "log10 of a ceiling on the calculated channels' forward rate per second at 200, 300 and 400 °C": {"ωB97M-V": [-0.7, 2.8, 5.2], "PBE0-D3(BJ)": [-0.5, 2.6, 4.9], "r²SCAN-D4": [-0.1, 2.9, 5.0], "ωB97M(2)": [-1.4, 1.9, 4.3], "CCSD(T)": [-1.1, 2.2, 4.7]}}, "AlCl3": {"fastest_at_400_°C": "AlCl3 → AlCl2 + Cl", "log10 of a ceiling on the calculated channels' forward rate per second at 200, 300 and 400 °C": {"ωB97M-V": [-40.4, -30.4, -24.0], "PBE0-D3(BJ)": [-38.6, -28.8, -22.6], "r²SCAN-D4": [-38.8, -29.1, -22.9], "ωB97M(2)": [-39.3, -29.6, -23.4], "CCSD(T)": [-39.3, -29.6, -23.4]}, "notes_on_the_results": {"doubts": ["The splitting of Al2Cl6 isn't counted as decomposition. In ωB97M-V, 0.134% of the formula units in 10 Pa are single AlCl3 at 100 °C, and 99.8% at 400 °C. The total lacks their reactions with each other, and the oligomers' own channels."]}}, "H2": {"fastest_at_400_°C": "H2 → 2 H", "log10 of a ceiling on the calculated channels' forward rate per second at 200, 300 and 400 °C": {"ωB97M-V": [-39.8, -31.6, -25.8], "PBE0-D3(BJ)": [-38.0, -30.1, -24.5], "r²SCAN-D4": [-39.4, -31.3, -25.6], "ωB97M(2)": [-39.8, -31.6, -25.8], "CCSD(T)": [-40.2, -31.9, -26.1]}}}}, "simulated_growth": {"about": "Simulated every 25 °C. Growth is the metal's atoms a nm² in the last cycle, and counts from 0.15. It's unlimited, as in chemical vapour deposition, if it's over 30 or if a dose of the precursor by itself still deposits over a quarter as much after 200 to 1,900 s of it, on the shared steps, which lack any traps or routes that this cycle's add. That deposit may then still be changing, by tenfold or more. What one reactant deposits otherwise is named at about that share, and etching is a net loss of the metal. Such rates assume an endless supply of gas. Self-limited growth needn't be saturated, since the cycle may clear the residues that stop a reactant by itself. A window is where growth is self-limited, the metal's share of the deposit is within 9 at.% of the film's, the precursor doesn't go on depositing with its residues, and no foreign solid is named. One is named only if it's favoured at the end of every dose (in unlimited growth, of the precursor's), among the elements and the incomplete set of compounds, nearly all binary, that were calculated. The face also has to hold over one atom a nm² of each of its foreign elements, even if only in whole ligands, so a solid may be favoured within a window too. Of several, the one that gains most for each of its atoms is named, though another may be more stable. All four functionals put every checked deposition from a halide, a carbonyl or RuO4 too far uphill, by about half of its enthalpy's mean size, so a lack of growth, or etching, may be false even where they agree.", "doubt": "Any metal from the precursor by itself grows at this compound face's rates, though it would soon cover the face, so such growth may be false. AlCl2F leaves as fast as its vapour pressure in the model allows at 150 °C in optB88-vdW. That rate is an upper bound, and the pressure can be several powers of ten off, so any etching, onset or end of growth there is unsure. Growth counts as self-limited at 525 to 650 °C in rev-vdW-DF2; 575 to 650 °C in r²SCAN+rVV10; 650 °C in optB88-vdW, though it's unlimited at a lower temperature. Only thresholds tell the two apart, so it may still rise in step with the dose.", "rev-vdW-DF2": {"outcomes": {"50 to 100 °C": "no growth of RuAl, with solid AlF3 favoured", "125 to 450 °C": "no growth of RuAl, with solid RuP favoured; the precursor by itself deposits more if its residues can form Ru2P", "475 °C": "unlimited growth, with solid RuP favoured; the precursor by itself deposits more if its residues can form Ru2P", "500 °C": "unlimited growth, off the film's composition, with solid RuP favoured; a dose converts or removes nearly all of the main solid within reach, so the amounts may depend on that assumed depth; the precursor by itself deposits more if its residues can form Ru2P", "525 to 650 °C": "self-limited growth, off the film's composition, with solid RuP favoured; the precursor by itself deposits more if its residues can form Ru2P"}, "°C": [100, 150, 200, 250, 300, 350, 400], "Ru in a cycle": [0.0084, 0.016, 0.047, 0.081, 0.09, 0.099, 0.11], "Al in a cycle": [0, 0, 0, 0.0083, 0.012, 0.039, 0.11], "Ru from the precursor alone": [0, 0.13, 0.34, 0.35, 0.38, 0.41, 0.41], "the same if its residues can form solids": [0.11, 0.33, 0.41, 0.51, 0.58, 0.6, 0.62], "still_changing_in_the_last_cycle": "175 to 525 °C", "earlier_cycles_that_did_grow_where_the_last_doesn't,_if_ten_or_more": {"175 °C": 15, "200 °C": 29, "225 °C": 44, "250 °C": 52, "275 °C": 56, "300 °C": 59, "325 °C": 60, "350 °C": 65, "375 °C": 69, "400 °C": 74}, "at_400_°C_where_the_cycles_give_no_growth": {"left_on_each_nm2": {"P*": 8.2, "AlCl*": 7.0, "Al*": 1.6, "Cl*": 0.24}, "most_limiting_step": "RuH2(PF3)4* → RuH(PF3)4* + H*, in the dose and purge of RuH2(PF3)4. Its barrier on the bare face is 0.00 eV. Made ten times faster both ways, it raises the growth a few cycles later from 0.1 to 0.42, the most of 15 tried that pile up no residue. Over the last 20 of 200 more cycles the mean growth is 0.15 with that haste, and 0.064 without."}}, "r²SCAN+rVV10": {"outcomes": {"50 to 150 °C": "no growth of RuAl, with solid AlF3 favoured", "175 °C": "no growth of RuAl, with solid AlF3 favoured; the precursor by itself deposits more if its residues can form Ru2P", "200 to 450 °C": "no growth of RuAl, with solid RuP favoured; the precursor by itself deposits more if its residues can form Ru2P", "475 to 550 °C": "unlimited growth, with solid RuP favoured; the precursor by itself deposits more if its residues can form Ru2P", "575 °C": "self-limited growth, with solid RuP favoured; the precursor by itself deposits more if its residues can form Ru2P", "600 °C": "self-limited growth; a dose converts or removes nearly all of the main solid within reach, so the amounts may depend on that assumed depth; the precursor by itself deposits more if its residues can form Ru2P", "625 to 650 °C": "self-limited growth, off the film's composition, with solid RuP favoured; the precursor by itself deposits more if its residues can form Ru2P"}, "°C": [100, 150, 200, 250, 300, 350, 400], "Ru in a cycle": [0, 0, 0, 0.0073, 0.02, 0.038, 0.066], "Al in a cycle": [0, 0, 0, 0.017, 0.015, 0.021, 0.033], "Ru from the precursor alone": [0, 0, 0.057, 0.34, 0.41, 0.45, 0.49], "the same if its residues can form solids": [0.0067, 0.079, 0.36, 0.44, 0.59, 0.84, 1.1], "still_changing_in_the_last_cycle": "250 to 375 °C", "where_the_film_loses_almost_only_Al,_which_can't_last": "75 °C", "earlier_cycles_that_did_grow_where_the_last_doesn't,_if_ten_or_more": {"300 °C": 13, "325 °C": 15, "350 °C": 18, "375 °C": 20, "400 °C": 23}, "at_400_°C_where_the_cycles_give_no_growth": {"left_on_each_nm2": {"P*": 9.0, "Cl*": 4.8, "AlCl*": 1.6}, "most_limiting_step": "RuH2(PF3)4* → RuH(PF3)4* + H*, in the dose and purge of RuH2(PF3)4. Its barrier on the bare face is 0.00 eV. Made ten times faster both ways, it raises the growth a few cycles later from 0.066 to 0.18, the most of 18 tried that pile up no residue. Over the last 20 of 200 more cycles the mean growth is 0.11 with that haste, and 0.063 without."}}, "optB88-vdW": {"outcomes": {"50 to 75 °C": "no growth of RuAl, with solid AlF3 favoured", "100 to 150 °C": "no growth of RuAl, with solid AlF3 favoured; the precursor by itself deposits more if its residues can form RuP", "175 to 425 °C": "no growth of RuAl, with solid RuP favoured; the precursor by itself deposits more if its residues can form RuP", "450 °C": "unlimited growth, with solid RuP favoured; the precursor by itself deposits more if its residues can form RuP", "475 to 625 °C": "unlimited growth, off the film's composition, with solid RuP favoured; the precursor by itself deposits more if its residues can form RuP", "650 °C": "self-limited growth, off the film's composition, with solid RuP favoured; the precursor by itself deposits more if its residues can form RuP"}, "°C": [100, 150, 200, 250, 300, 350, 400], "Ru in a cycle": [0, 0.012, 0.029, 0.036, 0.042, 0.051, 0.086], "Al in a cycle": [0, 0, 0, 0, 0, 0.038, 0.086], "Ru from the precursor alone": [0.01, 0.25, 0.38, 0.37, 0.37, 0.37, 0.38], "the same if its residues can form solids": [0.2, 0.37, 0.47, 0.59, 0.64, 0.63, 0.63], "still_changing_in_the_last_cycle": "175 to 325 and 375 °C", "earlier_cycles_that_did_grow_where_the_last_doesn't,_if_ten_or_more": {"200 °C": 13, "225 °C": 14, "250 °C": 16, "275 °C": 19, "300 °C": 22, "325 °C": 25, "350 °C": 30, "375 °C": 33, "400 °C": 39}, "at_400_°C_where_the_cycles_give_no_growth": {"left_on_each_nm2": {"P*": 8.0, "AlCl*": 7.1, "Al*": 1.1, "Cl*": 0.12}, "most_limiting_step": "RuH2(PF3)4* → RuH(PF3)4* + H*, in the dose and purge of RuH2(PF3)4. Its barrier on the bare face is 0.00 eV. Made ten times faster both ways, it raises the growth a few cycles later from 0.086 to 0.29, the most of 15 tried that pile up no residue. Over the last 20 of 200 more cycles the mean growth is 0.19 with that haste, and 0.086 without."}}, "RPBE": {"outcomes": {"50 to 650 °C": "no growth of RuAl"}, "°C": [100, 150, 200, 250, 300, 350, 400], "Ru in a cycle": [0, 0, 0, 0, 0, 0, 0], "Al in a cycle": [0, 0, 0, 0, 0, 0, -0.036], "Ru from the precursor alone": [0, 0, 0, 0, 0, 0, 0], "still_changing_in_the_last_cycle": "425 °C", "where_the_film_loses_almost_only_Al,_which_can't_last": "400 °C", "at_400_°C_where_the_cycles_give_no_growth": {"left_on_each_nm2": {}, "most_limiting_step": "RuH2(PF3)4* → RuH(PF3)4* + H*, in the dose and purge of RuH2(PF3)4. Its barrier on the bare face is 0.15 eV. Made ten times faster both ways, it raises the growth a few cycles later from 5.9e-05 to 0.00053, the most of 18 tried that pile up no residue. Over the last 20 of 200 more cycles the mean growth is 0.00045 with that haste, and 6.9e-05 without."}}, "rev-vdW-DF2, if every adsorbate crowds every other": {"50 to 100 °C": "no growth of RuAl, with solid AlF3 favoured", "125 to 325 °C": "no growth of RuAl, with solid RuP favoured", "350 to 575 °C": "no growth of RuAl, with solid RuP favoured; the precursor by itself deposits more if its residues can form Ru2P", "600 to 650 °C": "unlimited growth, off the film's composition, with solid RuP favoured; the precursor by itself deposits more if its residues can form Ru2P"}, "rev-vdW-DF2, if a metal atom can join or leave the film with one halogen, as at a kink": {"50 to 100 °C": "no growth of RuAl, with solid AlF3 favoured", "125 to 450 °C": "no growth of RuAl, with solid RuP favoured; the precursor by itself deposits more if its residues can form Ru2P", "475 °C": "unlimited growth, with solid RuP favoured; the precursor by itself deposits more if its residues can form Ru2P", "500 °C": "unlimited growth, off the film's composition, with solid RuP favoured; a dose converts or removes nearly all of the main solid within reach, so the amounts may depend on that assumed depth; the precursor by itself deposits more if its residues can form Ru2P", "525 to 650 °C": "self-limited growth, off the film's composition, with solid RuP favoured; the precursor by itself deposits more if its residues can form Ru2P"}}, "one_simulated_cycle": {"about": "Cycle 100 of rev-vdW-DF2's simulation at 400 °C, on each nm². Only the largest amounts are given.", "doses": [{"dose": "RuH2(PF3)4", "gases_given_off_less_taken_up": {"PF3(g)": 0.44, "RuH2(PF3)4(g)": -0.11, "H2(g)": 0.11}, "left_after_its_purge": {"P*": 8.2, "AlCl*": 7.0, "Al*": 1.5, "Cl*": 0.25}, "change_in_solids": {"RuAl(s)": 0.11}}, {"dose": "AlCl3", "gases_given_off_less_taken_up": {"AlCl3(g)": -0.19, "AlCl(g)": 0.063, "AlCl2F(g)": 0.0075}, "left_after_its_purge": {"P*": 8.2, "AlCl*": 7.4, "Al*": 1.2, "Cl*": 0.32}, "change_in_solids": {}}, {"dose": "H2", "gases_given_off_less_taken_up": {"HCl(g)": 0.49, "H2(g)": -0.25}, "left_after_its_purge": {"P*": 8.2, "AlCl*": 7.0, "Al*": 1.6, "Cl*": 0.24}, "change_in_solids": {}}], "atoms_still_piling_up_in_each_cycle": {"Al": 0.0098}}, "simulated_window_up_to_400_°C": {"rev-vdW-DF2": "none", "r²SCAN+rVV10": "none", "optB88-vdW": "none", "RPBE": "none", "agreement": "No functional has one.", "rev-vdW-DF2, if every adsorbate crowds every other": "none", "rev-vdW-DF2, if the steps whose tops weren't found have no barrier": "none", "rev-vdW-DF2, if a metal atom can join or leave the film with one halogen, as at a kink": "none"}}